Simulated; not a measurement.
{"step": "Ir(Me-amd)* → Ir* + Me-amd*", "abbreviations": {"Me-amd": "N,N'-dimethylacetamidinate, C4H9N2"}, "face": "Ir(111)", "about": "Part of a network of reactions for the thermal atomic layer deposition of Ir on itself. The slab was cut from the crystal at rev-vdW-DF2's lattice (a = 3.859 Å), and is 11.1 Å thick, with its lowest 67% of atoms held. In rev-vdW-DF2's tests of this slab with Cl, CO and an adatom, a finer k-mesh than the energies' moved an energy of adsorption by up to 0.02 eV (1.0%), a wider cell (where the site was the same) by 0.05 eV (2.3%), and more held layers by 0.06 eV (2.9%), where the percentages are of those energies' mean size.", "method": "Plane-wave PAW DFT in our DFT code. rev-vdW-DF2 made the structures and vibrations, from starts that learned potentials proposed, and r²SCAN+rVV10, optB88-vdW and RPBE are single points on those structures. optB88-vdW is close kin to rev-vdW-DF2, so their agreement shows little, and RPBE has no dispersion, so it binds large fragments too weakly. A star marks what is adsorbed. Each fragment is alone in its cell on a clean face, where a film that grows is crowded and rough. Energies are electronic, with no zero-point energy unless they say so. The slab is Ir96, with its lowest 64 atoms held, in a cell of 1.03 nm² by 30 Å, with a dipole correction. Its k-mesh is 2×2 shifted for structures and 3×3 shifted for energies, which are extrapolated from a Gaussian smearing of 0.2 eV. Each energy had a search for lower electronic states. rev-vdW-DF2's also tested for a magnet, and the other methods have spin only where it found one. Wavenumbers are with the slab held still, so by the reduced mass the stretch of a bond to one of its atoms is too low, by up to about half where that atom is much the lighter. Reactants and products are each at their lowest found, and apart, from runs that aren't among those timed here. Atoms count as bonded within 1.22 times the sum of their covalent radii plus 0.1 Å, and hollows of different stacking aren't told apart.", "search": "The learned potential PET-MAD began 32 scans, and refined the lowest, which it also tried at 24 other places. Another learned potential climbed from 32 copies of the lowest tops. DFT tried 1 of the lowest paths, and a lower one may exist. Moves between sites and conformers are taken to be faster than the step. One calculator jumped between all these structures, which is the likely cause of any warning on its trajectory's energy.", "known_errors": ["Against 15 barriers of small molecules on Ru, Rh, Ir and NiAl, derived from measurements (three are those of functionals that match molecular beams, one of them RPBE), the mean absolute error was 0.41 eV (46% of the mean size) in rev-vdW-DF2, 0.50 (55%) in r²SCAN+rVV10, 0.35 (39%) in optB88-vdW and 0.16 (18%) in RPBE. On average rev-vdW-DF2 put the 7 from the gas 0.56 eV (77%) too low, the 5 splittings on the surface 0.29 eV (31%) too low and the 3 recombinations 0.28 eV (22%) too high. In rev-vdW-DF2, 29 differences between them of over 0.2 eV (0.87 on average) were 58% off, and 86% had the right sign. So rev-vdW-DF2 missed our pass mark (0.2 eV and 25%, with differences under 50% off and 85% right in sign). RPBE met it. Trends between faces are barely tested. No measured case had a halogen, a precursor or a large ligand, or was on Mo or a silicide.", "In all 26 whole reactions that were checked against tabulated enthalpies (of metal halides, carbonyls and RuO₄), all four methods put the way from the gaseous precursor to the film too far uphill, by a mean 1.6 to 1.9 eV a molecule (47% to 57% of the mean size). Their spread doesn't show this error, and how it's shared among the steps is unknown.", "A random 162 steps were searched again on PET-MAD alone, about three times as hard and from another seed. In rev-vdW-DF2 its top was over 0.1 eV lower (about 14% of a typical barrier) in 24, and that much higher in 11. Only 10 of the lower ones were converged saddles that lead to the products, and those were at most 0.5 eV lower.", "As a test of the program alone, VASP made r²SCAN+rVV10 single points on the same structures for 1099 steps of smaller fragments without spin. Its barriers differed from our DFT code's by a mean 0.004 eV (0.6% of their mean size), and by at most 0.03."], "outcome": "The top is a saddle that was converged on DFT's forces, with a negative curvature along its mode. DFT relaxations from its two sides gave the structures before and after it. Those could stop at 0.05 eV/Å, so either may be a shelf and no true minimum.", "top_above_the_reactants_eV": {"rev-vdW-DF2": 0.58, "r²SCAN+rVV10": 0.55, "optB88-vdW": 0.55, "RPBE": 1.25, "range": "0.70 eV, 96% of their mean size (0.03 eV without RPBE)"}, "reaction_energy_eV": {"rev-vdW-DF2": 0.26, "r²SCAN+rVV10": 0.22, "optB88-vdW": 0.27, "RPBE": 0.82, "range": "0.60 eV, 153% of their mean size (0.05 eV without RPBE)", "signs": "agree"}, "rates": {"about": "By transition-state theory, at kT/h over the highest in free energy of the top and the two sides, with no tunnelling, diffusion or count of equivalent paths. Where two fragments meet, a constant is per site, and is to be multiplied by both coverages. The adsorbate's atoms vibrate harmonically on a rigid slab, with imaginary modes and those under 50 cm⁻¹ raised to that, which understates the entropy of what is loosely bound.", "°C": [200, 300, 400], "forward": {"rev-vdW-DF2_zero_point_change_to_the_top_eV": 0.02, "rev-vdW-DF2_prefactor_over_the_top_at_300_°C_per_s": "1.3e+11", "log10_rate_constant_per_s": {"rev-vdW-DF2": [4.8, 5.9, 6.6], "r²SCAN+rVV10": [5.0, 6.0, 6.8], "optB88-vdW": [5.0, 6.0, 6.8], "RPBE": [-2.4, -0.1, 1.6], "range": [7.4, 6.1, 5.2], "range_without_RPBE": [0.2, 0.1, 0.2]}}, "backward": {"rev-vdW-DF2_zero_point_change_to_the_top_eV": -0.01, "rev-vdW-DF2_prefactor_over_the_top_at_300_°C_per_s": "1.8e+12", "log10_rate_constant_per_s": {"rev-vdW-DF2": [9.1, 9.6, 10.0], "r²SCAN+rVV10": [8.9, 9.5, 9.9], "optB88-vdW": [9.4, 9.9, 10.3], "RPBE": [7.8, 8.6, 9.2], "range": [1.6, 1.3, 1.1], "range_without_RPBE": [0.5, 0.4, 0.4]}}}, "in_rev-vdW-DF2": {"apart": {"Ir(Me-amd)*": "Ir to 3 Ir", "Ir*": "Ir to 3 Ir", "Me-amd*": "N to 1 Ir (×2)"}, "along_the_path": {"before": {"eV_against_the_top_on_the_structures_mesh": -0.05, "parting_Ir1–N6_Å": 2.17, "bonded": "Ir to 3 Ir; N to 1 Ir (×2)"}, "top": {"eV_against_the_top_on_the_structures_mesh": 0.0, "parting_Ir1–N6_Å": 2.6, "bonded": "Ir to 3 Ir; N to 1 Ir (×2)"}, "after": {"eV_against_the_top_on_the_structures_mesh": -0.07, "parting_Ir1–N6_Å": 3.33, "bonded": "Ir to 3 Ir; N to 1 Ir (×2)"}}, "at_the_top": {"bonds_to_the_slab_Å": {"Ir1–Ir(s)": [2.45, 2.46, 2.55], "N6–Ir(s)": [2.11], "N12–Ir(s)": [2.07]}, "own_bonds_Å": {"C2–N6": 1.48, "N6–C7": 1.37, "C7–C8": 1.51, "C7–N12": 1.32, "N12–C13": 1.47}, "bader_charge_e": -0.26, "bader_charges_e": {"Ir1": -0.05, "C2": 0.31, "N6": -0.99, "C7": 0.98, "C8": 0.02, "N12": -1.06, "C13": 0.31}, "work_function_eV": {"clean": 5.75, "with_it": 4.0}, "d_band_centre_of_the_bonded_atoms_when_clean_eV": -2.13, "largest_move_of_a_slab_atom_Å": 0.15, "wavenumbers_cm-1": "46i 67 82 92 107 120 159 162 179 188 207 262 275 313 397 479 521 541 620 805 952 998 1006 1070 1074 1094 1107 1126 1301 1349 1371 1392 1402 1408 1417 1426 1438 1468 1492 2905 2911 2949 2960 2977 3001 3002 3032 3062", "structure_Å": "Ir1 0.00 0.00 1.93; C2 -3.12 -0.60 2.95; H3 -2.75 -0.36 3.95; H4 -3.29 0.34 2.41; H5 -4.09 -1.13 3.03; N6 -2.16 -1.42 2.17; C7 -1.63 -2.51 2.82; C8 -1.42 -2.42 4.31; H9 -2.28 -2.84 4.86; H10 -1.29 -1.38 4.63; H11 -0.52 -2.97 4.61; N12 -1.26 -3.60 2.17; C13 -0.71 -4.72 2.95; H14 -0.79 -5.63 2.36; H15 -1.27 -4.87 3.89; H16 0.36 -4.55 3.17; Ir(s) 0.26 -1.51 0.02; Ir(s) -1.26 0.99 0.06; Ir(s) 1.57 0.92 0.14; Ir(s) -2.56 -1.45 0.10; Ir(s) -1.20 -3.81 0.11"}}, "run_times": ["a search for a fragment's poses with the learned potential PET-MAD (112 atoms): 1,028 s on 16 vCPUs (AMD EPYC).", "a search for a step's saddles with the learned potential PET-MAD (112 atoms): 2,544 s on 16 vCPUs (Intel Xeon).", "rev-vdW-DF2 search for a saddle and its ends in our DFT code, with the learned potential PET-MAD choosing the steps (112 atoms): 597 s on 16 vCPUs (AMD EPYC).", "rev-vdW-DF2 relaxation of a slab in our DFT code (96 atoms): 58 s on 16 vCPUs (AMD EPYC).", "rev-vdW-DF2 single point on a slab in our DFT code, with a search for lower electronic states, 3 runs (96 to 112 atoms): 37 to 525 s each on 16 vCPUs (AMD EPYC).", "r²SCAN+rVV10 single point on a slab in our DFT code, with a search for lower electronic states, 2 runs (96 to 112 atoms): 276 to 409 s each on 16 vCPUs (AMD EPYC, Intel Xeon).", "optB88-vdW single point on a slab in our DFT code, with a search for lower electronic states, 2 runs (96 to 112 atoms): 70 to 324 s each on 16 vCPUs (AMD EPYC, Intel Xeon).", "RPBE single point on a slab in our DFT code, with a search for lower electronic states, 2 runs (96 to 112 atoms): 52 to 298 s each on 16 vCPUs (AMD EPYC, Intel Xeon).", "searches for saddles and their ends with a learned potential, and not DFT (112 atoms): 23 s on one shared H100.", "rev-vdW-DF2 force constants of an adsorbate by finite differences in our DFT code, 3 runs (112 atoms): 789 to 1,539 s each on 16 vCPUs (AMD EPYC, Intel Xeon)."]}